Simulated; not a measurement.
{"formula": "LiAgPd2F6", "space_group": "R3", "property": "relaxed structure and formation energy", "method": {"name": "r²SCAN", "program": "dft", "known_error": "On oxides and halides in our tests, it missed measured formation enthalpies by 0.07 eV per atom and volumes by 1% on average. Its competing phases and elements may have used any of our builds. Put on one zero, their energies agreed within 0.13 meV per atom in nine of ten, but about one magnetic run in fifty ended in another state."}, "notes": ["A learned potential took the relaxation's first steps, and DFT finished it. No distortion of lower symmetry was looked for, except any that an order of spins or orbitals brings, so the crystal may be unstable against one.", "The hull is built from a list of measured and predicted phases of these elements, in the same method. Most of those were relaxed by a learned potential and then loosely by DFT, which in a few left the potential's cell as it was.", "In our tests the cohesive energies of 22 transition metals missed by 0.4 eV per atom on average, and a compound carries its elements' errors in proportion.", "A label such as Pd1 counts that element's sites, in the structure's order.", "The formation energy is relative to bcc Li, fcc Ag, fcc Pd (ferromagnetic in r²SCAN, unlike the real metal; the moments lower that metal by about 10 meV per Pd atom) and F₂ molecules.", "Our list of phases has no other structure of this formula, so none was compared.", "r²SCAN can choose the wrong magnetic order, or give one to a crystal that really has none."], "caution": "Some of these results are doubtful; see the notes after them.", "structure": {"cell": {"a": 5.574, "c": 14.726}, "sites": [["Li", "3a", 0, 0, 0], ["Ag", "3a", 0, 0, 0.4807], ["Pd", "3a", 0, 0, 0.2035], ["Pd", "3a", 0, 0, 0.6931], ["F", "9b", 0.0023, 0.3387, 0.9491], ["F", "9b", 0.0758, 0.7177, 0.7706]], "relaxed_in": "r²SCAN", "before_relaxation": {"source": "a calculated one from the Alexandria database", "space_group": "R3", "cell": {"a": 5.625, "c": 15.158}, "sites": [["Li", "3a", 0, 0, 0], ["Ag", "3a", 0, 0, 0.4824], ["Pd", "3a", 0, 0, 0.2017], ["Pd", "3a", 0, 0, 0.6925], ["F", "9b", 0.0014, 0.343, 0.9488], ["F", "9b", 0.0777, 0.7233, 0.7701]]}}, "values": {"formation_energy_eV_per_atom": -1.68, "energy_above_hull_meV_per_atom": 41, "cohesive_energy_eV_per_atom": 3.47, "band_gap_eV": 1.92, "gap_is_direct": false, "least_direct_gap_eV": 1.98, "density_g_per_cm3": 5.55, "volume_Å3_per_atom": 13.21, "magnetic_order": "ferrimagnetic", "kind_of_order_is_decided_in_this_method": true, "net_moment_μB_per_formula_unit": 0.0, "dimensions_of_bonding": 3, "is_polar": true, "nearest_neighbours_Å": {"Li–F": 2.03, "Pd–F": 2.15, "Ag–F": 2.31}, "neighbours": {"Li": "6 F (3 at 2.03 and 3 at 2.21 Å) [LiF₆ octahedron, angles 77 to 107°]", "Ag": "6 F (3 at 2.31 and 3 at 2.72 Å) [AgF₆ octahedron, uneven bonds, angles 72 to 113°]", "Pd1": "6 F at 2.17 Å [PdF₆ octahedron, angles 79 to 98°]", "Pd2": "6 F (3 at 2.15 and 3 at 2.18 Å) [PdF₆ octahedron, angles 79 to 95°]", "F1": "1 Li at 2.03 Å, 2 Pd at 2.17 and 2.18 Å and 1 Ag at 2.72 Å", "F2": "2 Pd at 2.15 and 2.17 Å, 1 Li at 2.21 Å and 1 Ag at 2.31 Å"}, "shortest_distances_of_other_pairs_Å": {"Li–Pd": 3.0, "Ag–Pd": 3.13, "Li–Ag": 3.88, "Pd–Pd": 3.96}, "lowest_mixture_of_other_formulas": [{"formula": "PdF2", "space_group": "Pa-3", "share_of_atoms": 0.45, "formation_energy_eV_per_atom": -1.412, "structure_is_from": "the Materials Project"}, {"formula": "Ag2PdF4", "space_group": "P2_1/c", "share_of_atoms": 0.35, "formation_energy_eV_per_atom": -1.288, "structure_is_by_analogy": true}, {"formula": "LiF", "space_group": "Fm-3m", "share_of_atoms": 0.2, "formation_energy_eV_per_atom": -3.171, "structure_is_from": "the Materials Project"}], "energy_above_that_mixture_meV_per_atom": 41}, "notes_on_the_results": {"notes": ["Through its 6 F, Li shares a face with 1 Pd, edges with 3 Pd, and corners with 6 Ag and 3 Pd. Through its 6 F, Ag shares a face with 1 Pd, edges with 3 Pd, and corners with 6 Li and 3 Pd. Through its 6 F, Pd1 shares a face with 1 Li, edges with 3 Ag, and corners with 3 Li and 6 Pd (Pd–F–Pd 131 to 147°). Through its 6 F, Pd2 shares a face with 1 Ag, edges with 3 Li, and corners with 3 Ag and 6 Pd (Pd–F–Pd 131 to 147°).", "The PdF₂ in the mixture lies 2 meV per atom below its usual form, which is in space group P4_2/mnm (COD 2310524).", "Its opposed Pd moments are equal, as in an antiferromagnet, and it counts as ferrimagnetic only because no symmetry relates their sites.", "The band gap is indirect, from a point near k = (0, 0, 1.23) to the zone-boundary point k = (0, 0.5, 1). Both edges of the gap belong to the spin of the negative moments. The least direct gap within one spin lies at the zone-boundary point k = (0, 0.5, 1). Here k is in the reciprocal axes of the conventional cell.", "Without a U, the gap in r²SCAN of a compound with moments on an open d shell can be several times too narrow."]}, "run_times": {"relaxation_and_ground_state": ["The learned potential PET-MAD, first guess at the structure, which DFT may not use (10 atoms): 11 s on 4 vCPUs (AMD EPYC).", "r²SCAN single point, 6 runs: from 6 s (10 atoms, 4×4×4 k-mesh, spin-polarised, light settings) to 21 s (20 atoms, 32 k-points, spin-polarised, light settings) on 4 vCPUs, summing to 57 s.", "r²SCAN single point, 6 runs (spin-polarised): from 6 s (10 atoms, 7×7×7 k-mesh) to 14 s (20 atoms, 32 k-points, light settings) on 16 vCPUs, summing to 67 s.", "r²SCAN relaxation (10 atoms, 162 k-points, spin-polarised, 7 steps): 21 s on 16 vCPUs (Intel Xeon).", "r²SCAN relaxation (10 atoms, 4×4×4 k-mesh, spin-polarised, 6 steps): 13 s on 4 vCPUs (AMD EPYC).", "r²SCAN single point with band energies, 3 runs (10 atoms, 7×7×7 k-mesh, spin-polarised): from 12 s (bands at 7 k-points) to 15 s (bands at 91 k-points) on 16 vCPUs, summing to 40 s.", "Together these used 40 vCPU-minutes."]}}